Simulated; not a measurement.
{"step": "SiH2N(C(CH3)(NCH(CH3)2))(CH(CH3)2)* → SiHN(C(CH3)(NCH(CH3)2))(CH(CH3)2)* + H*", "face": "CoSi₂(111)", "about": "Part of a network of reactions for the thermal atomic layer deposition of CoSi2 on itself. The slab was cut from the crystal at rev-vdW-DF2's lattice (a = 5.349 Å), and is 10.7 Å thick, with its lowest 50% of atoms held and Si outermost. In rev-vdW-DF2 it had the lowest surface energy of 18 endings of 9 low-index faces that aren't polar, each in its smallest cell, at chemical potentials midway between those of the film's equilibria with its two neighbouring solids. In rev-vdW-DF2's tests of this slab with Cl, CO and an adatom, a finer k-mesh than the energies' moved an energy of adsorption by up to 0.02 eV (1.6%), a wider cell (where the site was the same) by 0.01 eV (1.2%), and more held layers by 0.09 eV (7.5%), where the percentages are of those energies' mean size.", "method": "Plane-wave PAW DFT in our DFT code. rev-vdW-DF2 made the structures and vibrations, from starts that learned potentials proposed, and r²SCAN+rVV10, optB88-vdW and RPBE are single points on those structures. optB88-vdW is close kin to rev-vdW-DF2, so their agreement shows little, and RPBE has no dispersion, so it binds large fragments too weakly. A star marks what is adsorbed. Each fragment is alone in its cell on a clean face, where a film that grows is crowded and rough. Energies are electronic, with no zero-point energy unless they say so. The slab is Co48Si96, with its lowest 72 atoms held, in a cell of 1.49 nm² by 30 Å, with a dipole correction. Its k-mesh is 2×2 shifted for structures and 3×3 shifted for energies, which are extrapolated from a Gaussian smearing of 0.2 eV. Each energy had a search for lower electronic states. rev-vdW-DF2's also tested for a magnet, and the other methods have spin only where it found one. Wavenumbers are with the slab held still, so by the reduced mass the stretch of a bond to one of its atoms is too low, by up to about half where that atom is much the lighter. Reactants and products are each at their lowest found, and apart, from runs that aren't among those timed here. Atoms count as bonded within 1.22 times the sum of their covalent radii plus 0.1 Å, and hollows of different stacking aren't told apart.", "search": "The learned potential PET-MAD began 18 scans and 40 guesses with the bonds half made, and refined the lowest, which it also tried at 24 other places. Another learned potential climbed from 32 copies of the lowest tops. DFT tried 3 of the lowest paths, and a lower one may exist. Moves between sites and conformers are taken to be faster than the step. One calculator jumped between all these structures, which is the likely cause of any warning on its trajectory's energy.", "known_errors": ["Against 15 barriers of small molecules on Ru, Rh, Ir and NiAl, derived from measurements (three are those of functionals that match molecular beams, one of them RPBE), the mean absolute error was 0.41 eV (46% of the mean size) in rev-vdW-DF2, 0.50 (55%) in r²SCAN+rVV10, 0.35 (39%) in optB88-vdW and 0.16 (18%) in RPBE. On average rev-vdW-DF2 put the 7 from the gas 0.56 eV (77%) too low, the 5 splittings on the surface 0.29 eV (31%) too low and the 3 recombinations 0.28 eV (22%) too high. In rev-vdW-DF2, 29 differences between them of over 0.2 eV (0.87 on average) were 58% off, and 86% had the right sign. So rev-vdW-DF2 missed our pass mark (0.2 eV and 25%, with differences under 50% off and 85% right in sign). RPBE met it. Trends between faces are barely tested. No measured case had a halogen, a precursor or a large ligand, or was on Mo or a silicide.", "A random 162 steps were searched again on PET-MAD alone, about three times as hard and from another seed. In rev-vdW-DF2 its top was over 0.1 eV lower (about 14% of a typical barrier) in 24, and that much higher in 11. Only 10 of the lower ones were converged saddles that lead to the products, and those were at most 0.5 eV lower.", "As a test of the program alone, VASP made r²SCAN+rVV10 single points on the same structures for 1099 steps of smaller fragments without spin. Its barriers differed from our DFT code's by a mean 0.004 eV (0.6% of their mean size), and by at most 0.03."], "outcome": "The top is a saddle that was converged on DFT's forces, with a negative curvature along its mode. DFT relaxations from its two sides gave the structures before and after it. Those could stop at 0.05 eV/Å, so either may be a shelf and no true minimum.", "top_above_the_reactants_eV": {"rev-vdW-DF2": 0.54, "r²SCAN+rVV10": 0.46, "optB88-vdW": 0.61, "RPBE": 0.45, "range": "0.16 eV, 31% of their mean size (0.15 eV without RPBE)"}, "reaction_energy_eV": {"rev-vdW-DF2": -0.07, "r²SCAN+rVV10": -0.21, "optB88-vdW": -0.01, "RPBE": -0.12, "range": "0.20 eV, 195% of their mean size (0.20 eV without RPBE)", "signs": "too near zero to tell"}, "rates": {"about": "By transition-state theory, at kT/h over the highest in free energy of the top and the two sides, with no tunnelling, diffusion or count of equivalent paths. Where two fragments meet, a constant is per site, and is to be multiplied by both coverages. The adsorbate's atoms vibrate harmonically on a rigid slab, with imaginary modes and those under 50 cm⁻¹ raised to that, which understates the entropy of what is loosely bound.", "°C": [200, 300, 400], "forward": {"rev-vdW-DF2_zero_point_change_to_the_top_eV": -0.06, "rev-vdW-DF2_prefactor_over_the_top_at_300_°C_per_s": "5.3e+12", "log10_rate_constant_per_s": {"rev-vdW-DF2": [7.5, 8.5, 9.1], "r²SCAN+rVV10": [8.4, 9.2, 9.8], "optB88-vdW": [6.9, 7.9, 8.7], "RPBE": [8.5, 9.3, 9.9], "range": [1.6, 1.4, 1.2], "range_without_RPBE": [1.5, 1.3, 1.1]}}, "backward": {"rev-vdW-DF2_zero_point_change_to_the_top_eV": 0.0, "rev-vdW-DF2_prefactor_over_the_top_at_300_°C_per_s": "2.3e+12", "log10_rate_constant_per_s": {"rev-vdW-DF2": [5.8, 7.0, 7.8], "r²SCAN+rVV10": [5.2, 6.4, 7.3], "optB88-vdW": [5.8, 7.0, 7.8], "RPBE": [6.2, 7.3, 8.1], "range": [1.0, 0.9, 0.8], "range_without_RPBE": [0.6, 0.6, 0.5]}}}, "in_rev-vdW-DF2": {"apart": {"SiH2N(C(CH3)(NCH(CH3)2))(CH(CH3)2)*": "N to 1 Si; Si to 1 Co and 2 Si", "SiHN(C(CH3)(NCH(CH3)2))(CH(CH3)2)*": "N to 1 Si; Si to 1 Co and 2 Si", "H*": "H to 1 Co and 1 Si"}, "along_the_path": {"before": {"eV_against_the_top_on_the_structures_mesh": -0.56, "parting_Si18–H20_Å": 1.51, "bonded": "N to 1 Si; Si to 1 Co and 3 Si"}, "top": {"eV_against_the_top_on_the_structures_mesh": 0.0, "parting_Si18–H20_Å": 1.94, "bonded": "N to 1 Si; Si to 1 Co and 2 Si; H to 1 Si"}, "after": {"eV_against_the_top_on_the_structures_mesh": -0.19, "parting_Si18–H20_Å": 2.9, "bonded": "N to 1 Si; Si to 1 Co and 2 Si; H to 1 Si"}}, "at_the_top": {"bonds_to_the_slab_Å": {"N6–Si(s)": [1.95], "Si18–Co(s)": [2.16], "Si18–Si(s)": [2.53, 2.54], "H20–Si(s)": [1.63]}, "own_bonds_Å": {"C1–C5": 1.51, "C5–N6": 1.33, "N6–C7": 1.5, "C7–C9": 1.53, "C7–C13": 1.53, "C5–N17": 1.36, "N17–Si18": 1.79, "Si18–H19": 1.5, "N17–C21": 1.51, "C21–C23": 1.53, "C21–C27": 1.53}, "bader_charge_e": -0.41, "bader_charges_e": {"C1": 0.02, "C5": 1.02, "N6": -1.33, "C7": 0.29, "C9": 0.02, "C13": 0.01, "N17": -1.42, "Si18": 1.69, "C21": 0.3, "C23": 0.02, "C27": 0.03}, "work_function_eV": {"clean": 5.15, "with_it": 3.67}, "d_band_centre_of_the_bonded_atoms_when_clean_eV": -1.25, "largest_move_of_a_slab_atom_Å": 0.27, "wavenumbers_cm-1": "258i 38 50 60 73 96 136 139 155 165 180 197 203 221 244 253 276 294 317 345 369 392 400 411 437 479 512 527 566 580 722 769 770 838 846 885 904 906 916 934 935 997 1013 1027 1106 1112 1117 1124 1153 1164 1273 1300 1311 1344 1349 1354 1360 1369 1375 1413 1428 1429 1430 1435 1445 1446 1449 1456 1464 1466 1479 1506 2109 2904 2910 2936 2944 2949 2953 2995 3001 3004 3011 3011 3016 3023 3026 3035 3068 3118", "structure_Å": "C1 0.00 0.00 4.55; H2 -0.53 0.96 4.63; H3 1.03 0.17 4.86; H4 -0.45 -0.71 5.24; C5 -0.04 -0.53 3.14; N6 0.74 -0.01 2.20; C7 1.76 1.03 2.53; H8 2.08 1.37 1.53; C9 3.01 0.43 3.17; H10 3.81 1.19 3.19; H11 3.37 -0.42 2.58; H12 2.85 0.09 4.21; C13 1.25 2.31 3.22; H14 1.91 3.14 2.91; H15 0.23 2.56 2.90; H16 1.28 2.26 4.32; N17 -0.88 -1.57 2.88; Si18 -0.79 -2.68 1.49; H19 -1.47 -3.89 2.05; H20 0.79 -3.79 1.67; C21 -2.13 -1.83 3.68; H22 -2.75 -2.41 2.97; C23 -2.95 -0.57 3.96; H24 -2.57 0.03 4.80; H25 -3.00 0.06 3.06; H26 -3.98 -0.87 4.21; C27 -1.93 -2.75 4.89; H28 -1.34 -3.63 4.60; H29 -2.91 -3.09 5.24; H30 -1.42 -2.26 5.73; Si(s) 0.66 -0.25 0.26; Co(s) -0.42 -2.14 -0.57; Si(s) -2.73 -2.12 -0.05; Si(s) 0.77 -4.08 0.07"}}, "notes": ["Whatever has over nine atoms other than H is in a wider cell than the rest. Each energy is taken against its own cell's clean slab."], "run_times": ["a search for a fragment's poses with the learned potential PET-MAD (174 atoms): 2,188 s on 16 vCPUs (AMD EPYC).", "a search for a step's saddles with the learned potential PET-MAD (174 atoms): 2,329 s on 16 vCPUs (Intel Xeon).", "rev-vdW-DF2 search for a saddle and its ends in our DFT code, with the learned potential PET-MAD choosing the steps, 2 runs (174 atoms): 846 to 1,973 s each on 16 vCPUs (AMD EPYC, Intel Xeon).", "rev-vdW-DF2 relaxation of a slab in our DFT code (144 atoms): 66 s on 16 vCPUs (AMD EPYC).", "rev-vdW-DF2 single point on a slab in our DFT code, with a search for lower electronic states, 3 runs (144 to 174 atoms): 41 to 985 s each on 16 vCPUs (AMD EPYC).", "r²SCAN+rVV10 single point on a slab in our DFT code, with a search for lower electronic states, 2 runs (144 to 174 atoms): 256 to 357 s each on 16 vCPUs (AMD EPYC).", "optB88-vdW single point on a slab in our DFT code, with a search for lower electronic states, 2 runs (144 to 174 atoms): 76 to 188 s each on 16 vCPUs (AMD EPYC, Intel Xeon).", "RPBE single point on a slab in our DFT code, with a search for lower electronic states, 2 runs (144 to 174 atoms): 65 to 78 s each on 16 vCPUs (AMD EPYC).", "searches for saddles and their ends with a learned potential, and not DFT (174 atoms): 16 s on one shared H100.", "rev-vdW-DF2 force constants of an adsorbate by finite differences in our DFT code, 5 runs (174 atoms): 914 to 1,750 s each on 16 vCPUs (AMD EPYC, Intel Xeon)."]}